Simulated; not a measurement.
{"material": "Ca₅Ge₃ on c-BN(110)", "family": "contacts to nitride semiconductors", "design": {"semiconductor": "c-BN", "face": "(110)", "contact": "Ca5Ge3"}, "name": "Ca₅Ge₃ on c-BN(110)", "semiconductor": "c-BN", "semiconductor_face": "(110)", "contact": "Ca5Ge3", "contact_structure": "relaxed from COD 1525750", "contact_space_group": "I4/mcm", "spin": "none, so any magnetic order is left out", "terminating_element": null, "segregated_element": null, "method": "Periodic cells of alternating semiconductor and contact, each with two interfaces and its own orientation of the contact, which takes the strain. The learned potential PET-MAD chose each cell's endings and arrangement. Our DFT code then relaxed all but the semiconductor's middle in r²SCAN (PAW, 480 eV). A barrier joins r²SCAN's Fermi level to the bulk's HSE06 band edges through the electrostatic potential in that middle, with spin–orbit coupling in the valence edge. It and the interface energy are means of the cell's two interfaces. The interface energy is against the bulk semiconductor and the strained contact, whose strain energy is the learned potential's, at the chemical potentials given, which are in the middle of any range that is left free, and against the pure element for any added atoms. That with no reservoir has each cell at the potentials that favour it least, of those that the two crystals allow. A relaxation has settled once its forces are under 0.12 eV/Å and the next step promises under 0.03 eV, or once they are under 0.35 eV/Å and two steps have gained under 0.03 eV.", "check_against_measurements": {"summary": "This method failed its comparison with measurements on such contacts. Against published electron barriers of 13 contacts on GaN and AlN, it was 1.16 eV off (root mean square), though studies of n-type and p-type layers differ by more than that among themselves. Within one study, the difference between two contacts was 1.00 eV off, which is worse than the 0.42 eV of predicting none. AlGaN₂, BN, most compounds and interface energies are unchecked. That comparison came before the search was made to favour stoichiometric faces, and a rerun of most of its cases was still worse than predicting none. The calculated gaps of GaN and AlN are 3.15 and 5.61 eV, against a measured 3.43 (Liu et al., MRS Proceedings) and 6.02 (Physical Review B 82, 075208, 2010). So these values are this method's, and aren't known to be a real contact's.", "properties": {}}, "notes": ["with one cell, the barrier is that of the arrangement found, and another search could give a different one", "every interface is clean and at 0 K; the search lets the outer 3 to 4 Å of each crystal mix, which for a reactive metal can take up most or all of the contact, as that may be only 11 Å thick", "the search is short and can miss the lowest arrangement, and the barriers have no image lowering or band bending", "the k-mesh is shifted to leave out the zone's centre, so states at a band's very edge aren't sampled; a negative barrier means that the Fermi level lies in the band, and its size is rough", "VASP supplied the band edges' small steps from the k-mesh to the true extrema, and the spin–orbit shift", "in choosing the cells, any more or less N than a stoichiometric face has was priced at whichever end of the semiconductor's range of chemical potentials favours it least"], "electron_barrier_eV": 1.93, "hole_barrier_eV": 3.85, "hse06_band_gap_eV": 5.78, "interface_energy_J_per_m2": 2.45, "interface_energy_with_no_reservoir_J_per_m2": 3.03, "values_are": "means over the cells", "cells_without_a_result": 0, "barrier_standard_error_eV": 0.27, "barrier_standard_error_is": "from the 0.27 eV by which such a contact's cells usually scatter", "chemical_potentials_against_the_elements_eV": {"B": -1.32, "N": -1.32, "Ca": -0.58, "Ge": -0.97}, "cells": [{"contact_face": "(001)", "contact_strains_percent": [-0.4, -6.1], "area_angstrom2": 55.4, "formula": "B90Ca28Ge14N91", "electron_barrier_eV": 1.93, "hole_barrier_eV": 3.85, "interface_energy_J_per_m2": 2.45, "k_mesh": [4, 4, 1], "largest_force_eV_per_angstrom": 0.341, "relaxation_settled": true, "thickest_mixed_layer_angstrom": 0.0, "contact_atoms": 42, "contact_atoms_over_3.6_angstrom_from_the_semiconductors": 34, "structure_from_the_learned_potential": {"lattice_angstrom": [[0.0, 7.227, 0.0], [-7.665, 0.0, 0.0], [-2.888, 0.058, 40.987]], "species": ["Ca", "Ca", "Ca", "Ca", "Ge", "Ge", "Ca", "Ca", "Ca", "Ca", "N", "N", "N", "N", "N", "N", "B", "B", "B", "B", "B", "B", "N", "N", "N", "N", "N", "N", "B", "B", "B", "B", "B", "B", "N", "N", "N", "N", "N", "N", "B", "B", "B", "B", "B", "B", "N", "N", "N", "N", "N", "B", "N", "B", "B", "B", "B", "B", "N", "N", "N", "N", "B", "N", "N", "B", "B", "B", "B", "B", "N", "N", "N", "N", "N", "N", "B", "B", "B", "B", "B", "B", "N", "N", "N", "N", "N", "N", "B", "B", "B", "B", "B", "B", "N", "N", "N", "N", "N", "N", "B", "B", "B", "B", "B", "B", "N", "N", "N", "N", "N", "N", "B", "B", "B", "B", "B", "B", "N", "N", "N", "N", "N", "N", "B", "B", "B", "B", "B", "B", "N", "N", "N", "N", "N", "N", "B", "B", "B", "B", "B", "B", "B", "N", "B", "N", "B", "B", "N", "B", "N", "N", "B", "N", "B", "B", "B", "B", "B", "N", "N", "N", "N", "N", "N", "B", "B", "N", "N", "B", "B", "B", "B", "B", "N", "N", "N", "N", "B", "B", "B", "B", "B", "N", "N", "N", "N", "N", "N", "B", "N", "Ca", "Ca", "Ca", "Ca", "Ge", "Ge", "Ca", "Ca", "Ca", "Ca", "Ge", "Ge", "Ge", "Ge", "Ca", "Ca", "Ca", "Ca", "Ca", "Ca", "Ge", "Ge", "Ca", "Ca", "Ca", "Ca", "Ge", "Ge", "Ge", "Ge", "Ca", "Ca"], "cartesian_positions_angstrom": [[-3.508, 3.758, -15.086], [-4.704, 0.149, -15.082], [-0.878, 6.274, -15.067], [-7.373, 2.658, -15.065], [-6.061, 5.024, -13.462], [-2.175, 1.398, -13.405], [-4.604, 2.875, -11.953], [-7.393, -0.01, -11.88], [-3.626, 6.495, -11.862], [-0.855, 3.57, -11.798], [-0.003, 6.213, -9.635], [-0.012, 2.594, -9.641], [-5.104, 6.212, -9.619], [-2.575, 6.203, -9.616], [-2.556, 2.616, -9.612], [-5.101, 2.612, -9.598], [-6.387, 1.93, -9.371], [-1.287, 5.534, -9.372], [-6.384, 5.543, -9.36], [-1.29, 1.935, -9.346], [-3.823, 1.939, -9.331], [-3.843, 5.534, -9.313], [-6.393, 4.451, -8.352], [-1.288, 0.842, -8.348], [-6.393, 0.847, -8.349], [-1.281, 4.454, -8.346], [-3.837, 0.845, -8.336], [-3.834, 4.452, -8.321], [-0.006, 7.201, -8.287], [-5.116, 7.203, -8.295], [-5.11, 3.587, -8.279], [-2.563, 7.199, -8.287], [-0.007, 3.583, -8.293], [-2.558, 3.588, -8.288], [-0.005, 2.691, -7.035], [-0.002, 6.299, -7.032], [-2.562, 6.297, -7.029], [-5.113, 2.683, -7.027], [-5.115, 6.306, -7.032], [-2.556, 2.692, -7.032], [-6.389, 5.411, -6.983], [-6.393, 1.801, -6.982], [-1.28, 1.804, -6.984], [-3.831, 1.798, -6.974], [-1.28, 5.412, -6.984], [-3.842, 5.412, -6.971], [-6.39, 4.501, -5.748], [-3.832, 4.498, -5.746], [-1.279, 0.891, -5.755], [-3.834, 0.883, -5.747], [-6.39, 0.89, -5.75], [-5.114, -0.006, -5.728], [-1.281, 4.505, -5.746], [-0.004, 3.608, -5.731], [-2.554, -0.009, -5.728], [-0.0, -0.006, -5.73], [-2.553, 3.604, -5.728], [-5.112, 3.604, -5.728], [-5.11, 6.315, -4.478], [-7.664, 6.315, -4.479], [-0.004, 2.701, -4.48], [-2.557, 6.316, -4.476], [-3.832, 5.415, -4.451], [-5.11, 2.7, -4.478], [-2.559, 2.7, -4.478], [-1.28, 1.801, -4.454], [-6.386, 5.417, -4.451], [-6.389, 1.803, -4.452], [-1.278, 5.42, -4.448], [-3.834, 1.798, -4.452], [-1.278, 4.517, -3.194], [-1.278, 0.903, -3.194], [-6.387, 4.517, -3.194], [-6.387, 0.903, -3.194], [-3.832, 4.517, -3.194], [-3.832, 0.903, -3.194], [0.0, 0.0, -3.194], [0.0, 3.613, -3.194], [-5.11, 0.0, -3.194], [-5.11, 3.613, -3.194], [-2.555, 0.0, -3.194], [-2.555, 3.613, -3.194], [0.0, 6.323, -1.916], [0.0, 2.71, -1.916], [-5.11, 6.323, -1.916], [-5.11, 2.71, -1.916], [-2.555, 6.323, -1.916], [-2.555, 2.71, -1.916], [-6.387, 1.807, -1.916], [-6.387, 5.42, -1.916], [-3.832, 1.807, -1.916], [-3.832, 5.42, -1.916], [-1.278, 1.807, -1.916], [-1.278, 5.42, -1.916], [-6.387, 0.903, -0.639], [-6.387, 4.517, -0.639], [-3.832, 0.903, -0.639], [-3.832, 4.517, -0.639], [-1.278, 0.903, -0.639], [-1.278, 4.517, -0.639], [-5.11, 3.613, -0.639], [-5.11, 7.227, -0.639], [-2.555, 3.613, -0.639], [-2.555, 7.227, -0.639], [0.0, 3.613, -0.639], [0.0, 7.227, -0.639], [-5.11, 2.71, 0.639], [-5.11, 6.323, 0.639], [-2.555, 2.71, 0.639], [-2.555, 6.323, 0.639], [-7.665, 2.71, 0.639], [-7.665, 6.323, 0.639], [-3.832, 5.42, 0.639], [-3.832, 1.807, 0.639], [-1.278, 5.42, 0.639], [-1.278, 1.807, 0.639], [-6.387, 5.42, 0.639], [-6.387, 1.807, 0.639], [-3.832, 4.517, 1.916], [-3.832, 0.903, 1.916], [-1.278, 4.517, 1.916], [-1.278, 0.903, 1.916], [-6.387, 4.517, 1.916], [-6.387, 0.903, 1.916], [-2.555, 0.0, 1.916], [-2.555, 3.613, 1.916], [0.0, 0.0, 1.916], [0.0, 3.613, 1.916], [-5.11, 0.0, 1.916], [-5.11, 3.613, 1.916], [-2.555, 6.323, 3.194], [-2.555, 2.71, 3.194], [0.0, 6.323, 3.194], [0.0, 2.71, 3.194], [-5.11, 6.323, 3.194], [-5.11, 2.71, 3.194], [-1.278, 1.807, 3.194], [-1.278, 5.42, 3.194], [-6.387, 1.807, 3.194], [-6.387, 5.42, 3.194], [-3.832, 1.807, 3.194], [-3.832, 5.42, 3.194], [-5.109, 3.61, 4.449], [-6.388, 4.504, 4.47], [-0.004, 3.601, 4.458], [-3.829, 4.503, 4.47], [-2.551, -0.004, 4.463], [-0.007, -0.005, 4.461], [-1.277, 4.506, 4.476], [-5.115, -0.002, 4.457], [-3.836, 0.894, 4.476], [-1.28, 0.892, 4.484], [-2.546, 3.599, 4.461], [-6.393, 0.894, 4.474], [-6.391, 5.418, 5.704], [-3.83, 5.415, 5.702], [-1.278, 5.418, 5.71], [-6.4, 1.806, 5.706], [-3.834, 1.808, 5.711], [-5.119, 2.698, 5.742], [-0.012, 2.691, 5.748], [-7.664, 6.312, 5.754], [-2.56, 6.308, 5.751], [-2.554, 2.688, 5.753], [-5.108, 6.314, 5.747], [-1.28, 1.766, 5.784], [-5.109, 3.621, 6.999], [-6.381, 4.486, 7.022], [-3.834, 4.483, 7.021], [-0.001, 3.586, 7.028], [-2.548, 3.586, 7.033], [-0.022, 0.007, 7.035], [-2.527, 0.008, 7.032], [-5.104, 0.003, 7.033], [-1.274, 4.473, 7.033], [-6.39, 0.866, 7.074], [-3.823, 0.87, 7.075], [-1.273, 0.852, 7.088], [-3.835, 5.557, 8.03], [-6.386, 1.997, 8.05], [-6.375, 5.558, 8.039], [-3.836, 2.002, 8.059], [-1.274, 5.543, 8.051], [-7.626, 2.71, 8.309], [-2.596, 2.717, 8.314], [-5.115, 2.663, 8.319], [-2.558, 6.188, 8.341], [-5.103, 6.227, 8.35], [-7.655, 6.184, 8.352], [-1.278, 1.929, 8.651], [-1.27, 1.402, 10.044], [-3.002, 7.022, 10.514], [-7.286, 7.108, 10.548], [-7.058, 3.193, 10.564], [-2.862, 3.048, 10.665], [-5.078, 1.473, 12.277], [-1.233, 5.092, 12.331], [-6.438, 6.373, 13.96], [-3.732, 3.792, 13.989], [-7.54, 2.755, 14.002], [-2.637, 0.185, 13.998], [-6.013, 4.238, 16.132], [-0.325, 0.622, 16.134], [-4.158, 5.926, 16.133], [-2.183, 2.317, 16.138], [-5.089, 1.466, 16.177], [-1.249, 5.086, 16.136], [-3.717, 3.814, 18.299], [-2.615, 0.193, 18.301], [-7.556, 2.746, 18.301], [-6.46, 6.352, 18.303], [-1.253, 5.082, 19.929], [-5.084, 1.472, 19.935], [-2.611, 2.741, 21.587], [-3.717, 6.347, 21.586], [-6.46, 3.797, 21.594], [-7.555, 0.175, 21.596], [-2.183, 0.611, 23.754], [-4.157, 4.226, 23.755], [-0.323, 2.309, 23.757], [-6.019, 5.924, 23.758], [-1.259, 5.071, 23.79], [-5.079, 1.46, 23.744]]}, "structure_relaxed_in_r2scan": {"lattice_angstrom": [[0.0, 7.227, 0.0], [-7.665, 0.0, 0.0], [-3.029, 0.088, 40.835]], "species": ["Ca", "Ca", "Ca", "Ca", "Ge", "Ge", "Ca", "Ca", "Ca", "Ca", "N", "N", "N", "N", "N", "N", "B", "B", "B", "B", "B", "B", "N", "N", "N", "N", "N", "N", "B", "B", "B", "B", "B", "B", "N", "N", "N", "N", "N", "N", "B", "B", "B", "B", "B", "B", "N", "N", "N", "N", "N", "B", "N", "B", "B", "B", "B", "B", "N", "N", "N", "N", "B", "N", "N", "B", "B", "B", "B", "B", "N", "N", "N", "N", "N", "N", "B", "B", "B", "B", "B", "B", "N", "N", "N", "N", "N", "N", "B", "B", "B", "B", "B", "B", "N", "N", "N", "N", "N", "N", "B", "B", "B", "B", "B", "B", "N", "N", "N", "N", "N", "N", "B", "B", "B", "B", "B", "B", "N", "N", "N", "N", "N", "N", "B", "B", "B", "B", "B", "B", "N", "N", "N", "N", "N", "N", "B", "B", "B", "B", "B", "B", "B", "N", "B", "N", "B", "B", "N", "B", "N", "N", "B", "N", "B", "B", "B", "B", "B", "N", "N", "N", "N", "N", "N", "B", "B", "N", "N", "B", "B", "B", "B", "B", "N", "N", "N", "N", "B", "B", "B", "B", "B", "N", "N", "N", "N", "N", "N", "B", "N", "Ca", "Ca", "Ca", "Ca", "Ge", "Ge", "Ca", "Ca", "Ca", "Ca", "Ge", "Ge", "Ge", "Ge", "Ca", "Ca", "Ca", "Ca", "Ca", "Ca", "Ge", "Ge", "Ca", "Ca", "Ca", "Ca", "Ge", "Ge", "Ge", "Ge", "Ca", "Ca"], "cartesian_positions_angstrom": [[-3.413, 3.728, -15.078], [-4.543, 0.109, -15.068], [-0.711, 6.263, -15.05], [-7.256, 2.649, -15.046], [-5.852, 4.996, -13.444], [-2.098, 1.386, -13.439], [-4.487, 2.854, -11.843], [-7.342, -0.115, -11.768], [-3.486, 6.502, -11.771], [-0.604, 3.504, -11.726], [0.03, 6.28, -9.589], [-0.024, 2.654, -9.592], [-5.085, 6.27, -9.577], [-2.592, 6.314, -9.563], [-2.559, 2.664, -9.576], [-5.07, 2.696, -9.567], [-6.368, 1.877, -9.641], [-1.294, 5.503, -9.644], [-6.376, 5.605, -9.348], [-1.281, 1.985, -9.331], [-3.821, 2.014, -9.28], [-3.827, 5.62, -9.262], [-6.382, 4.498, -8.33], [-1.278, 0.881, -8.321], [-6.38, 0.902, -8.334], [-1.275, 4.512, -8.342], [-3.835, 0.906, -8.292], [-3.823, 4.508, -8.286], [0.02, 7.23, -8.35], [-5.12, 7.263, -8.322], [-5.106, 3.615, -8.324], [-2.56, 7.23, -8.32], [-0.013, 3.615, -8.353], [-2.533, 3.646, -8.319], [-0.005, 2.717, -7.028], [0.007, 6.327, -7.03], [-2.55, 6.329, -7.011], [-5.108, 2.715, -7.016], [-5.112, 6.335, -7.013], [-2.548, 2.72, -7.009], [-6.389, 5.427, -7.004], [-6.391, 1.818, -7.048], [-1.272, 1.813, -7.0], [-3.829, 1.825, -6.984], [-1.271, 5.424, -7.054], [-3.83, 5.438, -6.982], [-6.385, 4.517, -5.744], [-3.835, 4.518, -5.738], [-1.273, 0.904, -5.743], [-3.831, 0.905, -5.738], [-6.391, 0.908, -5.761], [-5.117, 0.008, -5.739], [-1.276, 4.523, -5.759], [-0.001, 3.618, -5.753], [-2.549, 0.001, -5.744], [0.003, -0.002, -5.751], [-2.549, 3.621, -5.739], [-5.114, 3.609, -5.742], [-5.106, 6.323, -4.467], [-7.665, 6.322, -4.471], [-0.0, 2.714, -4.474], [-2.551, 6.326, -4.469], [-3.828, 5.422, -4.464], [-5.116, 2.707, -4.466], [-2.558, 2.71, -4.467], [-1.276, 1.812, -4.465], [-6.387, 5.424, -4.466], [-6.394, 1.804, -4.475], [-1.275, 5.419, -4.474], [-3.836, 1.809, -4.464], [-1.278, 4.517, -3.194], [-1.278, 0.903, -3.194], [-6.387, 4.517, -3.194], [-6.387, 0.903, -3.194], [-3.832, 4.517, -3.194], [-3.832, 0.903, -3.194], [0.0, 0.0, -3.194], [0.0, 3.613, -3.194], [-5.11, 0.0, -3.194], [-5.11, 3.613, -3.194], [-2.555, 0.0, -3.194], [-2.555, 3.613, -3.194], [0.0, 6.323, -1.916], [0.0, 2.71, -1.916], [-5.11, 6.323, -1.916], [-5.11, 2.71, -1.916], [-2.555, 6.323, -1.916], [-2.555, 2.71, -1.916], [-6.387, 1.807, -1.916], [-6.387, 5.42, -1.916], [-3.832, 1.807, -1.916], [-3.832, 5.42, -1.916], [-1.278, 1.807, -1.916], [-1.278, 5.42, -1.916], [-6.387, 0.903, -0.639], [-6.387, 4.517, -0.639], [-3.832, 0.903, -0.639], [-3.832, 4.517, -0.639], [-1.278, 0.903, -0.639], [-1.278, 4.517, -0.639], [-5.11, 3.613, -0.639], [-5.11, 7.227, -0.639], [-2.555, 3.613, -0.639], [-2.555, 7.227, -0.639], [0.0, 3.613, -0.639], [0.0, 7.227, -0.639], [-5.11, 2.71, 0.639], [-5.11, 6.323, 0.639], [-2.555, 2.71, 0.639], [-2.555, 6.323, 0.639], [-7.665, 2.71, 0.639], [-7.665, 6.323, 0.639], [-3.832, 5.42, 0.639], [-3.832, 1.807, 0.639], [-1.278, 5.42, 0.639], [-1.278, 1.807, 0.639], [-6.387, 5.42, 0.639], [-6.387, 1.807, 0.639], [-3.832, 4.517, 1.916], [-3.832, 0.903, 1.916], [-1.278, 4.517, 1.916], [-1.278, 0.903, 1.916], [-6.387, 4.517, 1.916], [-6.387, 0.903, 1.916], [-2.555, 0.0, 1.916], [-2.555, 3.613, 1.916], [0.0, 0.0, 1.916], [0.0, 3.613, 1.916], [-5.11, 0.0, 1.916], [-5.11, 3.613, 1.916], [-2.555, 6.323, 3.194], [-2.555, 2.71, 3.194], [0.0, 6.323, 3.194], [0.0, 2.71, 3.194], [-5.11, 6.323, 3.194], [-5.11, 2.71, 3.194], [-1.278, 1.807, 3.194], [-1.278, 5.42, 3.194], [-6.387, 1.807, 3.194], [-6.387, 5.42, 3.194], [-3.832, 1.807, 3.194], [-3.832, 5.42, 3.194], [-5.109, 3.615, 4.465], [-6.386, 4.516, 4.467], [-0.005, 3.608, 4.475], [-3.832, 4.516, 4.466], [-2.551, 0.004, 4.472], [-0.003, 0.003, 4.473], [-1.279, 4.514, 4.472], [-5.108, 0.004, 4.473], [-3.833, 0.908, 4.476], [-1.276, 0.901, 4.471], [-2.551, 3.605, 4.477], [-6.384, 0.906, 4.474], [-6.384, 5.431, 5.723], [-3.834, 5.428, 5.722], [-1.278, 5.431, 5.728], [-6.396, 1.817, 5.733], [-3.824, 1.82, 5.737], [-5.111, 2.709, 5.74], [-0.005, 2.705, 5.75], [-7.657, 6.32, 5.742], [-2.564, 6.322, 5.74], [-2.547, 2.704, 5.755], [-5.107, 6.338, 5.75], [-1.276, 1.777, 5.8], [-5.111, 3.631, 7.031], [-6.379, 4.511, 7.017], [-3.841, 4.508, 7.02], [-0.006, 3.614, 7.052], [-2.549, 3.613, 7.057], [-0.031, 0.029, 7.058], [-2.524, 0.03, 7.058], [-5.107, 0.025, 7.07], [-1.277, 4.503, 7.033], [-6.392, 0.9, 7.066], [-3.825, 0.906, 7.069], [-1.277, 0.862, 7.057], [-3.838, 5.578, 8.051], [-6.392, 2.029, 8.063], [-6.381, 5.578, 8.058], [-3.83, 2.034, 8.078], [-1.275, 5.563, 8.092], [-7.628, 2.76, 8.314], [-2.591, 2.762, 8.324], [-5.116, 2.688, 8.315], [-2.561, 6.232, 8.313], [-5.108, 6.26, 8.326], [-7.658, 6.235, 8.32], [-1.274, 2.021, 8.696], [-1.266, 1.456, 10.047], [-2.991, 7.032, 10.521], [-7.292, 7.097, 10.551], [-7.094, 3.179, 10.584], [-2.909, 3.082, 10.67], [-5.086, 1.469, 12.311], [-1.248, 5.097, 12.296], [-6.456, 6.364, 13.96], [-3.738, 3.809, 13.988], [-7.544, 2.754, 14.011], [-2.65, 0.184, 14.004], [-6.016, 4.234, 16.092], [-0.34, 0.614, 16.09], [-4.174, 5.934, 16.095], [-2.183, 2.324, 16.09], [-5.096, 1.468, 16.111], [-1.26, 5.084, 16.116], [-3.71, 3.796, 18.208], [-2.644, 0.185, 18.206], [-7.543, 2.754, 18.206], [-6.478, 6.369, 18.21], [-1.262, 5.084, 19.868], [-5.092, 1.472, 19.868], [-2.643, 2.76, 21.561], [-3.709, 6.373, 21.56], [-6.478, 3.788, 21.56], [-7.541, 0.174, 21.56], [-2.186, 0.614, 23.67], [-4.167, 4.228, 23.669], [-0.341, 2.319, 23.657], [-6.011, 5.934, 23.652], [-1.261, 5.079, 23.701], [-5.092, 1.466, 23.698]]}}], "notes_on_the_results": {"notes": ["the search could add or remove atoms at the chemical potentials given, as if from a reservoir, and the interface energy includes what that gained; had the two crystals been their only source, with pure elements left over, the same cells would give 3.03 J/m², or less if those elements reacted in turn"]}, "run_times": ["structure search with the learned potential PET-MAD (223 atoms): 791 s on 16 vCPUs (Intel Xeon).", "r²SCAN relaxation in our DFT code (223 atoms): 1,214 s on 16 vCPUs (Intel Xeon).", "r²SCAN single point in our DFT code (223 atoms): 1,331 s on 16 vCPUs (Intel Xeon)."]}